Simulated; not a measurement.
{"formula": "Y5PdAl4", "space_group": "P4/mmm", "property": "surface energy and work function", "of": {"face": "(0 0 1)", "termination": "half a plane of Pd, with Y at 1.69 Å beneath it as cut"}, "method": {"name": "r²SCAN on a slab", "program": "dft", "known_error": "In our r²SCAN tests, work functions were 0.2 eV too low on average and up to 0.7 (37 faces of 16 crystals), and five elements' mean surface energies within 21% of measurement; compounds' are untested."}, "notes": ["The surface stress is rough: in our test on one face of a metal, it went from 0.8 to 1.9 N/m with the mesh and the thickness.", "The cut leaves half of one plane on each side, and a face that ends in a whole plane can have very different values.", "The cut breaks 31.2 Y–Pd (3.04 Å), 15.6 Pd–Pd (3.58 Å) and 7.8 Y–Y (3.38 Å) bonds per nm², for the two new faces together.", "The slab is bare and stoichiometric. A learned potential (PET-OMat) chose its cut and starting positions, from which r²SCAN relaxed it. A reconstruction may have been missed, and no other thickness was tried."], "structure": {"cell": {"a": 3.578, "c": 17.968}, "sites": [["Y", "1a", 0, 0, 0], ["Y", "2g", 0, 0, 0.2025], ["Y", "2g", 0, 0, 0.4059], ["Pd", "1d", 0.5, 0.5, 0.5], ["Al", "2h", 0.5, 0.5, 0.101], ["Al", "2h", 0.5, 0.5, 0.3035]], "relaxed_in": "r²SCAN", "starting_structure": "a calculated one from the Alexandria database", "slab": {"atoms": 20, "thickness_A": 18.0, "surface_cell": {"a": 5.06, "b": 5.06, "gamma": 90.0}}}, "values": {"surface_energy_J_per_m2": 1.43, "work_function_eV": 4.12, "tensile_surface_stress_averaged_over_directions_N_per_m": -0.6, "outer_atoms_move_out_from_slab_middle_A": {"Pd": -0.53}}, "ground_state": {"method": "r²SCAN", "program": "dft", "energy_above_hull_meV_per_atom": 41, "magnetic_order": "none"}, "notes_on_the_results": {"notes": ["Another cut of this face gives 1.45 J/m², as the mean of its two sides."]}, "run_times": {"this_property": ["The learned potential PET-OMat, first guess at the structure, which DFT may not use (10 atoms): 7 s on 4 vCPUs (AMD EPYC).", "The learned potential PET-OMat, screening and relaxations of candidate slabs, 3 runs (at most 112 atoms): from 22 s (1 face) to 2.4 min (15 faces) on 16 vCPUs, summing to 3.4 min.", "r²SCAN relaxation in a fixed cell, 5 runs (cell with vacuum): from 8 s (10 atoms, 121 k-points, 3 steps) to 1.9 min (100 atoms, 12 k-points, 5 steps) on 16 vCPUs, summing to 3.9 min.", "r²SCAN single point, 7 runs: from 8 s (10 atoms, 1,024 k-points) to 4.1 min (20 atoms, 624 k-points) on 16 vCPUs, summing to 9.0 min.", "r²SCAN single point, 2 runs (10 atoms, 256 k-points, cell with vacuum): 66 to 87 s each on 4 vCPUs (Intel Xeon).", "Together these used 4.5 vCPU-hours.", "These runs were for 5 cuts of its faces together."]}}